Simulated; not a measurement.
{"series": "Ions by the loss of O from SeO2Brₙ, in the gas", "what_changes": "the number of Br ligands, n", "about": "These values are gathered from the members' own records, and the series may have further members that aren't given here. A pair of members is compared in the methods that have both. The methods disagree on it if two put it in opposite orders, each by more than any stated margin, and it's otherwise too close to tell if one is within that margin. Signs are counted likewise. A percentage is null where the mean size is within the margin. Agreement between methods doesn't show that they're right.", "quantities": [{"quantity": "the threshold at 0 K of dissociative attachment, with the electron on what is lost, in eV", "methods_and_checks": ["A threshold is the least energy that an electron has to bring for the parts at rest, with no barrier or resonance calculated, and a negative one means that the step gives out energy. Single points in PySCF, in a triple-zeta basis with diffuse functions (quadruple zeta for CCSD(T)), on ωB97X-D3(BJ) structures, with a shared spin–orbit shift and, unless the value is vertical, zero-point energy. A member may never have been made. Each ion has the lowest form that any start reached. Other isomers weren't searched for, and may lie lower. Thresholds of attachment aren't checked against measurements."], "members": [{"member": "e⁻ + SeO2 → SeO + O⁻", "ωB97M-V": 2.5, "PBE0-D3(BJ)": 2.53, "r²SCAN-D4": 2.61, "B2GP-PLYP-D3(BJ)": 2.71, "CCSD(T)": 2.83}, {"member": "e⁻ + SeO2Br → SeOBr + O⁻", "ωB97M-V": 0.88, "PBE0-D3(BJ)": 1.07, "r²SCAN-D4": 1.2, "B2GP-PLYP-D3(BJ)": 1.07, "CCSD(T)": 1.11}, {"member": "e⁻ + SeO2Br2 → SeOBr2 + O⁻", "ωB97M-V": 0.72, "PBE0-D3(BJ)": 0.84, "r²SCAN-D4": 0.86, "B2GP-PLYP-D3(BJ)": 0.82, "CCSD(T)": 0.93}], "agreement": {"margin": 0.05, "all methods": {"on_each_member's_sign": {"agree": 3, "disagree": 0}, "on_each_pair's_order": {"agree": 3, "disagree": 0}}, "PBE0-D3(BJ) against ωB97M-V": {"on_each_member's_sign": {"agree": 3, "disagree": 0}, "on_each_pair's_order": {"agree": 3, "disagree": 0}, "mean_difference": 0.113, "mean_absolute_difference_as_percent_of_the_mean_size": 8.3, "mean_absolute_difference_in_changes_between_members_as_percent_of_their_mean_size": 9.0}, "r²SCAN-D4 against ωB97M-V": {"on_each_member's_sign": {"agree": 3, "disagree": 0}, "on_each_pair's_order": {"agree": 3, "disagree": 0}, "mean_difference": 0.19, "mean_absolute_difference_as_percent_of_the_mean_size": 13.9, "mean_absolute_difference_in_changes_between_members_as_percent_of_their_mean_size": 11.8}, "B2GP-PLYP-D3(BJ) against ωB97M-V": {"on_each_member's_sign": {"agree": 3, "disagree": 0}, "on_each_pair's_order": {"agree": 3, "disagree": 0}, "mean_difference": 0.167, "mean_absolute_difference_as_percent_of_the_mean_size": 12.2, "mean_absolute_difference_in_changes_between_members_as_percent_of_their_mean_size": 6.2}, "CCSD(T) against ωB97M-V": {"on_each_member's_sign": {"agree": 3, "disagree": 0}, "on_each_pair's_order": {"agree": 3, "disagree": 0}, "mean_difference": 0.257, "mean_absolute_difference_as_percent_of_the_mean_size": 18.8, "mean_absolute_difference_in_changes_between_members_as_percent_of_their_mean_size": 6.7}}}, {"quantity": "the threshold at 0 K of dissociative ionisation, in eV", "methods_and_checks": ["A threshold is the least energy that an electron has to bring for the parts at rest, with no barrier or resonance calculated, and a negative one means that the step gives out energy. Single points in PySCF, in a triple-zeta basis with diffuse functions (quadruple zeta for CCSD(T)), on ωB97X-D3(BJ) structures, with a shared spin–orbit shift and, unless the value is vertical, zero-point energy. A member may never have been made. Each ion has the lowest form that any start reached. Other isomers weren't searched for, and may lie lower. The check that follows covers only the members that are marked as within it. On 16 measured thresholds of dissociative ionisation (of halomethanes, three hydrides and three carbonyls), ωB97M-V is off by a mean of 0.25 eV (2.1%), which passes the limit of 3% that was set beforehand, as do its trends."], "members": [{"member": "e⁻ + SeO2 → SeO⁺ + O + 2 e⁻", "ωB97M-V": 13.96, "PBE0-D3(BJ)": 14.04, "r²SCAN-D4": 14.28, "B2GP-PLYP-D3(BJ)": 13.96, "CCSD(T)": 14.08}, {"member": "e⁻ + SeO2Br → SeOBr⁺ + O + 2 e⁻", "ωB97M-V": 11.76, "PBE0-D3(BJ)": 11.87, "r²SCAN-D4": 12.06, "B2GP-PLYP-D3(BJ)": 11.66, "CCSD(T)": 11.74}, {"member": "e⁻ + SeO2Br2 → SeOBr2⁺ + O + 2 e⁻", "note": "The methods disagree on the form of SeOBr2⁺: another is lower in PBE0-D3(BJ), r²SCAN-D4 and B2GP-PLYP-D3(BJ), by up to 0.41 eV.", "ωB97M-V": 12.5, "PBE0-D3(BJ)": 12.47, "r²SCAN-D4": 12.63, "B2GP-PLYP-D3(BJ)": 12.78, "CCSD(T)": 12.79}], "agreement": {"margin": 0.05, "all methods": {"on_each_member's_sign": {"agree": 3, "disagree": 0}, "on_each_pair's_order": {"agree": 3, "disagree": 0}}, "PBE0-D3(BJ) against ωB97M-V": {"on_each_member's_sign": {"agree": 3, "disagree": 0}, "on_each_pair's_order": {"agree": 3, "disagree": 0}, "mean_difference": 0.0533, "mean_absolute_difference_as_percent_of_the_mean_size": 0.6, "mean_absolute_difference_in_changes_between_members_as_percent_of_their_mean_size": 6.4}, "r²SCAN-D4 against ωB97M-V": {"on_each_member's_sign": {"agree": 3, "disagree": 0}, "on_each_pair's_order": {"agree": 3, "disagree": 0}, "mean_difference": 0.25, "mean_absolute_difference_as_percent_of_the_mean_size": 2.0, "mean_absolute_difference_in_changes_between_members_as_percent_of_their_mean_size": 8.6}, "B2GP-PLYP-D3(BJ) against ωB97M-V": {"on_each_member's_sign": {"agree": 3, "disagree": 0}, "on_each_pair's_order": {"agree": 3, "disagree": 0}, "mean_difference": 0.06, "mean_absolute_difference_as_percent_of_the_mean_size": 1.0, "mean_absolute_difference_in_changes_between_members_as_percent_of_their_mean_size": 17.3}, "CCSD(T) against ωB97M-V": {"on_each_member's_sign": {"agree": 3, "disagree": 0}, "on_each_pair's_order": {"agree": 3, "disagree": 0}, "mean_difference": 0.13, "mean_absolute_difference_as_percent_of_the_mean_size": 1.1, "mean_absolute_difference_in_changes_between_members_as_percent_of_their_mean_size": 14.1}}}, {"quantity": "the threshold at 0 K of dissociative attachment, with the electron on what remains, in eV", "methods_and_checks": ["A threshold is the least energy that an electron has to bring for the parts at rest, with no barrier or resonance calculated, and a negative one means that the step gives out energy. Single points in PySCF, in a triple-zeta basis with diffuse functions (quadruple zeta for CCSD(T)), on ωB97X-D3(BJ) structures, with a shared spin–orbit shift and, unless the value is vertical, zero-point energy. A member may never have been made. Each ion has the lowest form that any start reached. Other isomers weren't searched for, and may lie lower. Thresholds of attachment aren't checked against measurements."], "members": [{"member": "e⁻ + SeO2 → SeO⁻ + O", "ωB97M-V": 2.53, "PBE0-D3(BJ)": 2.5, "r²SCAN-D4": 2.77, "B2GP-PLYP-D3(BJ)": 2.77, "CCSD(T)": 2.8}, {"member": "e⁻ + SeO2Br → SeOBr⁻ + O", "note": "The singlet of SeOBr⁻ lies too close to its triplet to be sure of its spin.", "ωB97M-V": 0.08, "PBE0-D3(BJ)": 0.27, "r²SCAN-D4": 0.51, "B2GP-PLYP-D3(BJ)": 0.14, "CCSD(T)": 0.26}, {"member": "e⁻ + SeO2Br2 → SeOBr2⁻ + O", "ωB97M-V": -0.79, "PBE0-D3(BJ)": -0.77, "r²SCAN-D4": -0.67, "B2GP-PLYP-D3(BJ)": -0.72, "CCSD(T)": -0.54}], "agreement": {"margin": 0.05, "all methods": {"on_each_member's_sign": {"agree": 3, "disagree": 0}, "on_each_pair's_order": {"agree": 3, "disagree": 0}}, "PBE0-D3(BJ) against ωB97M-V": {"on_each_member's_sign": {"agree": 3, "disagree": 0}, "on_each_pair's_order": {"agree": 3, "disagree": 0}, "mean_difference": 0.06, "mean_absolute_difference_as_percent_of_the_mean_size": 7.1, "mean_absolute_difference_in_changes_between_members_as_percent_of_their_mean_size": 6.6}, "r²SCAN-D4 against ωB97M-V": {"on_each_member's_sign": {"agree": 3, "disagree": 0}, "on_each_pair's_order": {"agree": 3, "disagree": 0}, "mean_difference": 0.263, "mean_absolute_difference_as_percent_of_the_mean_size": 23.2, "mean_absolute_difference_in_changes_between_members_as_percent_of_their_mean_size": 9.3}, "B2GP-PLYP-D3(BJ) against ωB97M-V": {"on_each_member's_sign": {"agree": 3, "disagree": 0}, "on_each_pair's_order": {"agree": 3, "disagree": 0}, "mean_difference": 0.123, "mean_absolute_difference_as_percent_of_the_mean_size": 10.9, "mean_absolute_difference_in_changes_between_members_as_percent_of_their_mean_size": 5.4}, "CCSD(T) against ωB97M-V": {"on_each_member's_sign": {"agree": 3, "disagree": 0}, "on_each_pair's_order": {"agree": 3, "disagree": 0}, "mean_difference": 0.233, "mean_absolute_difference_as_percent_of_the_mean_size": 20.6, "mean_absolute_difference_in_changes_between_members_as_percent_of_their_mean_size": 2.7}}}]}